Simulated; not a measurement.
{"formula": "ZrW2O8", "space_group": "P2_13", "property": "the gap and the moments in a hybrid functional", "method": {"name": "a hybrid functional, starting from the crystal as relaxed in r²SCAN", "program": "dft", "settings": {"hybrid": "r2SCAN0"}, "run_in": "r²SCAN0", "as_run": ["The DFT code calculated the crystal as relaxed in r²SCAN, with no atom moved, in r²SCAN0, which has 25% exact exchange at every range, with the rest of exchange and correlation from r²SCAN."], "in_general": "Bands and any moments are made self-consistent in the hybrid from the ground state's magnetic order, with atoms held and without spin–orbit coupling. The less a crystal screens, the more exact exchange it needs. In our tests against 125 nonmagnetic solids' measured gaps, HSE06 was mostly nearer where PBE0 gave under 5 eV, which averaged 0.5 too wide. PBE0 was nearer above. Beyond 6.5 eV both fell short. The DFT code gives the levels and the moments, and our own scripts find the band edges among them."}, "notes": ["The DFT code calculated the crystal as relaxed in r²SCAN, with no atom moved, in r²SCAN0, which has 25% exact exchange at every range, with the rest of exchange and correlation from r²SCAN."], "structure": {"cell": {"a": 9.21}, "sites": [["Zr", "4a", 0.2516, 0.2516, 0.2516], ["W", "4a", 0.5914, 0.5914, 0.5914], ["W", "4a", 0.8497, 0.8497, 0.8497], ["O", "4a", 0.484, 0.484, 0.484], ["O", "4a", 0.7409, 0.7409, 0.7409], ["O", "12b", 0.036, 0.8064, 0.8166], ["O", "12b", 0.0442, 0.3036, 0.188]], "relaxed_in": "r²SCAN", "starting_structure": "a measured one from the Crystallography Open Database"}, "values": {"band_gap_by_r²SCAN0_in_eV": 6.29}, "notes_on_the_results": {"notes": ["Band gap (r²SCAN0): 6.29 eV, indirect, from R to a point near k = (0.43, 0, 0). The least direct gap is 6.36 eV, at a point near k = (0.43, 0, 0). r²SCAN's own gap is 4.16 eV, and its least direct gap is 4.24 eV. Here k is in the reciprocal axes of the conventional cell."]}, "run_times": {"this_calculation": ["r²SCAN0 single point with band energies (44 atoms, 2×2×2 k-mesh, bands at 1 k-point): 37 s on 16 vCPUs (AMD EPYC)."]}}